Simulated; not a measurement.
{"formula": "YScAg2", "space_group": "P4/mmm", "property": "Bader charges", "method": {"name": "r²SCAN, with Bader's analysis of the density", "program": "our DFT code", "known_error": "In our tests on over 100 crystals, our DFT code's and VASP's mean charges of an element differed by 0.01 e in the median, and by about 0.3 e at most, in perchlorates, where our DFT code's match a calculation with all the electrons."}, "notes": ["A Bader charge is not an oxidation state: in a salt it's usually smaller, and in an alloy it also counts how the atoms share the space.", "Our own script averages the atoms' charges, and gives any maximum of the density on a bond between two like atoms of a non-metal or metalloid to those atoms.", "Electrons between the atoms, as in an electride, count as an atom's unless the density has a maximum there."], "structure": {"cell": {"a": 3.509, "c": 7.088}, "sites": [["Y", "1a", 0, 0, 0], ["Sc", "1b", 0, 0, 0.5], ["Ag", "2h", 0.5, 0.5, 0.2763]], "relaxed_in": "r²SCAN", "starting_structure": "a calculated one from the Alexandria database"}, "values": {"mean_charges_e": {"Y": 1.58, "Sc": 1.54, "Ag": -1.56}, "mean_basin_volumes_Å3": {"Y": 17.2, "Sc": 12.2, "Ag": 28.9}}, "ground_state": {"method": "r²SCAN", "program": "our DFT code", "energy_above_hull_meV_per_atom": 8, "magnetic_order": "none"}, "run_times": {"this_property": ["Our DFT code, r²SCAN single point with Bader charges (4 atoms, 2,352 k-points): 17 s on 4 vCPUs (AMD EPYC)."]}}